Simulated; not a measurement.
{"formula": "Rh2VAl", "space_group": "P4/mmm", "property": "magnetocrystalline anisotropy and orbital moments", "method": {"name": "r²SCAN with spin–orbit coupling, in the projected form, by second variation, summed by tetrahedra", "program": "dft", "known_error": "On 20 ferromagnetic metals in our tests, given their measured structures and orders, it had the measured easy direction for 16 and the anisotropy constant within a factor of two for 10, but another order can reverse its sign. r²SCAN has no unique form for spins that can tilt. On 60 random magnets with small cells, in the DFT code but with smearing, older PAW data and coarser k-meshes, the spin–orbit part in its multicollinear form, which we trust less, differed from the projected form's by a median of 21%, and had the other sign for 6. In the projected form, second variation came within 10% of self-consistent runs for 56 of the 58 of those that had both."}, "notes": ["In the calculated order, spins are opposed in half of the V–V pairs at 2.84 Å and in half at 4.02 Å. The real crystal's pattern can be another.", "The anisotropy is for 0 K, and includes the dipolar energy. We haven't tested the orbital moments against measurements.", "The remaining notes are on the crystal's structure and ground state.", "r²SCAN can give a metal moments that are too large, or that the real one lacks, and can choose the wrong order."], "caution": "The crystal's structure or ground state is in some doubt; see the notes after the results.", "values": {"anisotropy_constant_MJ_per_m3": 0.25, "anisotropy_energy_meV_per_magnetic_atom": 0.083, "easy_axis": "[1 −1 0]", "hard_axis": "c", "direction_is_clear_of_the_k_point_error": true, "orbital_moments_μB": {"spins along [1 −1 0]": {"V": -0.003}, "spins along [110]": {"V": -0.006}}}, "structure": {"cell": {"a": 2.841, "c": 6.66}, "sites": [["Rh", "2g", 0, 0, 0.2602], ["V", "1c", 0.5, 0.5, 0], ["Al", "1d", 0.5, 0.5, 0.5]], "relaxed_in": "r²SCAN", "starting_structure": "a calculated one from the Alexandria database"}, "ground_state": {"method": "r²SCAN", "program": "dft", "energy_above_hull_meV_per_atom": 23, "magnetic_order": "antiferromagnetic"}, "notes_on_the_results": {"notes": ["Spin–orbit coupling is added to the collinear state by second variation. In r²SCAN the spin moments within atomic spheres are V ±1.05 μB.", "The easiest direction is [1 −1 0]. Spins along [110] cost 0.083 meV per magnetic atom more, and along c, the hardest, 0.094. The barrier between the first two is K = 0.248 MJ/m³, to within about 0.018 from the k-points and how they are summed. The order has less symmetry than the crystal, and this is for the domain whose spins are reversed by the shortest step along [1 −1 0] and kept by that along [110].", "In meV per magnetic atom, the energy along [110] less that along [1 −1 0] is made of +0.091 from spin–orbit coupling in second variation with smearing, +0.000 from removing the smearing and −0.007 from the dipolar fields between the atoms (without a sample's shape). Half the change in each element's spin–orbit energy is Rh +0.117, V −0.030, Al +0.000. That splits what two elements cause together equally between them, and would add up to the first part if second order were exact.", "Orbital moments are means over a site's atoms, projected on orthogonalised (Löwdin) atomic orbitals, in second variation, and positive where parallel to the atom's spin.", "The dipolar part is summed over the spin density of the run without spin–orbit coupling. It leaves out each atom's field on itself, taking an atom to be all the points that lie nearest to it.", "In its projected form, r²SCAN sees the spin density only along the direction that is being tested, so a tilt of the spins away from that direction has no exchange field.", "The finest k-mesh has 2,000 points. The directions' energies are summed on it by tetrahedra, which have no smearing but converge more slowly with the k-mesh. The density, the spin and orbital moments and the elements' shares have a Gaussian smearing of 0.1 eV. The PAW data and the cutoff, of 495 eV, are the defaults of the DFT code.", "The remaining notes are on the crystal's structure and ground state.", "A non-collinear magnetic order, of which none was calculated, is likely to be lower.", "In its magnetic order, a distortion shifts atoms by up to 0.04 Å, which is averaged out in the structure that is given."]}, "run_times": {"this_property": ["r²SCAN single point (16 atoms, 250 k-points, spin-polarised): 25 s on 8 vCPUs (Intel Xeon).", "NumPy and SciPy, dipolar sum over the spin density: 5 s on 8 vCPUs (Intel Xeon).", "r²SCAN single point with force-theorem magnetic anisotropy, continued from the converged state (16 atoms, 250 k-points, 2,000-point k-mesh for the non-self-consistent bands, spin-polarised): 6.8 min on 8 vCPUs (Intel Xeon).", "Together these used 59 vCPU-minutes."]}}